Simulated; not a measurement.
{"formula": "Ca5Ta4O15", "space_group": "P-3c1", "property": "electric field gradients and quadrupole couplings", "method": {"name": "r²SCAN", "program": "dft", "known_error": "In our tests on 74 crystals, 83 quadrupole couplings of various elements lay typically 10% from the measured ones, and within 25% four times in five, though small ones can be far off."}, "notes": ["The gradients are for atoms at rest. Vzz is the tensor's principal value of largest size. A coupling is the size of eQVzz/h, for the isotope's tabulated quadrupole moment Q (Stone, IAEA, INDC(NDS)-0833, 2021). A site's number counts its element's sites in the structure's order.", "Spin–orbit coupling is left out, which can move the gradients at and beside Ta. In our tests it moved some heavy elements' by next to nothing, and Bi's in Bi₂Se₃ by over half.", "The remaining notes are on the crystal's structure and ground state.", "In a wide-gap oxide of Ti, V, Nb, Ta, Mo or W, the gap in r²SCAN is typically 0 to 15% below the measured edge of absorption, by our tests."], "caution": "Some of these results are doubtful; see the notes after them.", "structure": {"cell": {"a": 5.506, "c": 22.698}, "sites": [["Ca", "2a", 0, 0, 0.25], ["Ca", "4d", "1/3", "2/3", 0.0194], ["Ca", "4d", "1/3", "2/3", 0.3671], ["Ta", "4c", 0, 0, 0.0927], ["Ta", "4d", "1/3", "2/3", 0.198], ["O", "6f", 0.4251, 0, 0.25], ["O", "12g", 0.0657, 0.3339, 0.444], ["O", "12g", 0.0823, 0.3248, 0.6549]], "relaxed_in": "r²SCAN", "starting_structure": "a guess, made by putting other elements into another crystal's structure, and relaxing or resizing it with learned potentials"}, "values": {"sites": {"Ca1": {"Vzz_1e21_V_per_m2": 2.26, "asymmetry": 0.0, "isotope": "43Ca", "quadrupole_coupling_size_MHz": 2.23, "highest_NQR_line_MHz": 0.477}, "Ca2": {"Vzz_1e21_V_per_m2": 1.09, "asymmetry": 0.0, "isotope": "43Ca", "quadrupole_coupling_size_MHz": 1.07, "highest_NQR_line_MHz": 0.23}, "Ca3": {"Vzz_1e21_V_per_m2": 1.82, "asymmetry": 0.0, "isotope": "43Ca", "quadrupole_coupling_size_MHz": 1.79, "highest_NQR_line_MHz": 0.384}, "Ta1": {"Vzz_1e21_V_per_m2": 21.0, "asymmetry": 0.0, "isotope": "181Ta", "quadrupole_coupling_size_MHz": 1608, "highest_NQR_line_MHz": 345}, "Ta2": {"Vzz_1e21_V_per_m2": 14.3, "asymmetry": 0.0, "isotope": "181Ta", "quadrupole_coupling_size_MHz": 1097, "highest_NQR_line_MHz": 235}, "O1": {"Vzz_1e21_V_per_m2": 2.31, "asymmetry": 0.15, "Vzz_axis": "at 21° to its shortest bond (to Ta)", "isotope": "17O", "quadrupole_coupling_size_MHz": 1.43, "highest_NQR_line_MHz": 0.427}, "O2": {"Vzz_1e21_V_per_m2": 1.02, "asymmetry": 0.88, "Vzz_axis": "at 58° to its shortest bond (to Ta)", "isotope": "17O", "quadrupole_coupling_size_MHz": 0.634, "highest_NQR_line_MHz": 0.171}, "O3": {"Vzz_1e21_V_per_m2": 2.03, "asymmetry": 0.73, "Vzz_axis": "at 22° to its shortest bond (to Ta)", "isotope": "17O", "quadrupole_coupling_size_MHz": 1.25, "highest_NQR_line_MHz": 0.347}}}, "ground_state": {"method": "r²SCAN", "program": "dft", "energy_above_hull_meV_per_atom": 3, "magnetic_order": "none"}, "notes_on_the_results": {"notes": ["By Löwdin's projections, O1's p orbital along the axis of Vzz holds 1.63 electrons, and the two across it 1.69 each on average; O2's p orbital along the axis of Vzz holds 1.64 electrons, and the two across it 1.66 each on average; O3's p orbital along the axis of Vzz holds 1.63 electrons, and the two across it 1.69 each on average. These counts move charge from anions to cations, so they compare only between sites with like neighbours, and to about 0.03 electron. In our tests an imbalance of under 0.2 electron followed the gradient poorly.", "Where the asymmetry is near 1, Vzz's sign and axis say little.", "The remaining notes are on the crystal's structure and ground state.", "Learned potentials relaxed some other structures of this formula and put them higher, and DFT didn't calculate them, so one may still be lower."]}, "run_times": {"this_property": ["r²SCAN single point with electric field gradients (48 atoms, 98 k-points): 16 s on 16 vCPUs (AMD EPYC).", "r²SCAN single point (48 atoms, 98 k-points): 46 s on 16 vCPUs (Intel Xeon).", "Together these used 17 vCPU-minutes."]}}